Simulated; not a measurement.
{"formula": "SiC", "space_group": "F-43m", "property": "a dopant's or impurity's charge states, levels and formation energy", "of": {"defect": "B on C's site"}, "series": ["Guests on C's site in SiC (F-43m)", "B on C's site in different crystals"], "results": {"r²SCAN": {"method": {"name": "r²SCAN supercell at one k-point, searched from several starting structures in PBEsol, corrected for its size, and set against HSE06's band edges, with the energies of the states that are stable or nearly so from a larger supercell of 144 atoms", "program": "VASP 6.6.1 for the supercells and the alignment of the band edges, and our DFT code for the host's permittivities, gap in HSE06 and competing phases, with our own scripts for the search, the relaxations and the size correction", "known_error": "As it's run here, 23 levels of single acceptors were 0.20 eV from measured ones on average, or 48% of their mean depth, and mostly too deep. It gave no value for 1 more, which may be the harder ones. The tests of the method as it's run here weren't blind: the calculation, and our rules for which values count, were refined after results on those cases had been seen, though nothing was fitted to them. With earlier builds and no larger supercell, a blind test missed our pass mark on 15 acceptors, whose depths were 0.20 eV from measured ones on average (75% of the mean depth), and mostly too large. Localised holes have come out as much as 0.8 eV too deep, which for Zn in Ga₂O₃ was 108% of the measured depth. Formation energies were checked only for 8 interstitial 3d metals in Si, and were 0.43 eV (16%) from measured ones on average, and mostly too low.", "formation_energies": "They are VASP's, all lowered by 0.03 eV, which is our DFT code's difference from it on single points at a charge of −1, each with its own elements. That is because VASP's PAW files here are lighter."}, "values": {"host_band_gap_in_HSE06_eV": 2.23, "stable_charges": [0, -1], "further_charges_may_be_stable": true, "transition_levels": [{"charges": "0/-1", "rests_on": "the carrier's orbital in the distorted cell without it, which avoids self-interaction", "above_valence_band_eV": 0.79, "below_conduction_band_eV": 1.44}], "formation_energy_with_fermi_level_at_valence_band_top_eV": {"0": 2.19, "-1": 2.98}, "formation_energy_with_fermi_level_in_mid_gap_eV": 1.87, "growth_for_these_energies": {"favours_the_defect": "most", "chemical_potentials_from_elements_at_0_K_eV": {"B": -0.06, "C": -0.59}, "in_equilibrium_with": ["elemental Si", "solid SiB₃ from the Materials Project"]}, "unpaired_electrons": {"0": 1, "-1": 0}}, "bader_charges": {"method": "Bader's partition of r²SCAN's density in our DFT code, on VASP's structures and spins, in units of e. They are usually much smaller than formal charges.", "by_the_cell's_charge": {"−1": {"guest": -2.93, "atom_that_it_replaces": -2.89, "nearest_neighbours": [{"element": "Si", "count": 4, "mean_charge": 2.73, "in_the_perfect_crystal": 2.89}]}}}, "second_code": {"method": "Our DFT code repeated the stable states in r²SCAN as single points on VASP's structures and spins, with its own PAW files and its own energies of the elements. It then searched each for a lower electronic state, with the spin free and the atoms held. The structures, the band edges, any change in a larger supercell and any hydrogen-like estimate are taken from the first calculation, so those aren't checked. For a localised carrier only the closed shell at its structure was repeated, since its energy is taken from that.", "levels_above_valence_band": {"(0/−1)": {"VASP_eV": 0.79, "dft_eV": 0.78, "difference_as_percent_of_the_gap": -0.5}}, "formation_energy_from_the_elements_in_mid_gap": {"VASP_eV": 2.43, "dft_eV": 2.4}, "search_by_charge": {"−1": "It found no state more than 0.05 eV lower."}}}, "HSE06": {"method": {"name": "HSE06 supercell at one k-point, with the atoms relaxed from where r²SCAN left them after a search in PBEsol, and corrected for its size, with r²SCAN's changes of energy in a larger supercell of 144 atoms", "program": "Our DFT code, after the semilocal runs in VASP 6.6.1, with our own scripts for the search, the relaxations and the size correction", "known_error": "As it's run here, 22 levels of single acceptors were 0.12 eV from measured ones on average, or 29% of their mean depth. It gave no value for 2 more, which may be the harder ones. The tests of the method as it's run here weren't blind: the calculation, and our rules for which values count, were refined after results on those cases had been seen, though nothing was fitted to them. It usually binds a localised hole less deeply than the study in r²SCAN does."}, "values": {"host_band_gap_eV": 2.23, "stable_charges": [1, 0, -1], "further_charges_may_be_stable": true, "transition_levels": [{"charges": "+1/0", "above_valence_band_eV": 0.19, "below_conduction_band_eV": 2.03}, {"charges": "0/-1", "above_valence_band_eV": 0.68, "below_conduction_band_eV": 1.54}], "capture_of_a_carrier": {"charge_before": 0, "captures": "electron", "zero_phonon_line_eV": 1.54, "relaxation_energy_eV": 0.39, "mean_phonon_energy_meV": 88, "huang_rhys_factor": 4.4, "classical_barrier_to_nonradiative_capture_eV": 0.85, "emission_peak_if_radiative_eV": 1.15, "emission_width_at_300_K_eV": 0.45}}}, "DD-RSH-CAM": {"method": {"name": "DD-RSH-CAM supercell at one k-point, with the atoms relaxed from where r²SCAN left them after a search in PBEsol, and corrected for its size, with r²SCAN's changes of energy in a larger supercell of 144 atoms", "program": "Our DFT code, after the semilocal runs in VASP 6.6.1, with our own scripts for the search, the relaxations and the size correction", "known_error": "As it's run here, 20 levels of single acceptors were 0.53 eV from measured ones on average, or 122% of their mean depth, and mostly too deep. We count that as a miss. It gave no value for 4 more, which may be the harder ones. The tests of the method as it's run here weren't blind: the calculation, and our rules for which values count, were refined after results on those cases had been seen, though nothing was fitted to them. Localised holes have come out over 1 eV too deep, which for Li in MgO is over 150% of the measured depth."}, "values": {"host_band_gap_eV": 2.44, "stable_charges": [1, 0, -1], "further_charges_may_be_stable": true, "transition_levels": [{"charges": "+1/0", "above_valence_band_eV": 0.36, "below_conduction_band_eV": 2.08}, {"charges": "0/-1", "above_valence_band_eV": 0.85, "below_conduction_band_eV": 1.6}], "capture_of_a_carrier": {"charge_before": 0, "captures": "electron", "zero_phonon_line_eV": 1.6, "relaxation_energy_eV": 0.39, "mean_phonon_energy_meV": 88, "huang_rhys_factor": 4.4, "classical_barrier_to_nonradiative_capture_eV": 0.94, "emission_peak_if_radiative_eV": 1.21, "emission_width_at_300_K_eV": 0.45}}}}, "formation_energy_from_the_elements_in_mid_gap": {"about": "The guest comes from its element at 0 K, and any atom that it replaces returns to its own, so no compound limits their chemical potentials. The Fermi level is in the middle of HSE06's gap, and each method has its own lowest charge there. The elements have r²SCAN's structures and magnetic orders in each method, but for weak moments and moves worth under 0.05 eV, and any change that r²SCAN found in a larger supercell is added in each. Unless it's noted otherwise, the r²SCAN and rev-vdW-DF2 values are VASP's, shifted by our DFT code's difference from it on single points in r²SCAN. The HSE06 value comes from the same code and supercells as its levels, with no dispersion forces. The rev-vdW-DF2 value comes from single points in VASP on r²SCAN's structures and spins, at each charge within 0.5 eV of the lowest in r²SCAN. HSE06's and rev-vdW-DF2's formation energies haven't been checked against measurements.", "r²SCAN": {"program": "VASP, shifted towards our DFT code", "charge": -1, "energy_eV": 2.4}, "HSE06": {"program": "our DFT code", "charge": -1, "energy_eV": 2.28, "by_charge_with_fermi_level_at_valence_band_top_eV": {"+1": 2.52, "0": 2.71, "−1": 3.4}}, "rev-vdW-DF2": {"program": "VASP, shifted towards our DFT code", "charge": -1, "energy_eV": 2.22}, "agreement": {"on_the_sign": "they agree", "spread_eV": 0.18, "spread_as_percent_of_the_mean_size": 8}}, "explaining_quantities": {"about": "These are for the first supercell, and the charges that came out stable, except those whose energy is only an estimate. Each functional relaxes from the last one's structure, and stops once it's predicted to gain under 8 meV more (16 in r²SCAN, after its first step), so distances may be a few hundredths of an Å off its own minimum, or still the last one's. One k-point can split bonds that should be equal, by as much as 6% for a soft centre in a narrow gap, and so a splitting of that size doesn't show a real distortion. A guest's move off its site may be false too. Orbitals are Kohn–Sham ones at the supercell's one k-point, which misses the band edges, and count from that functional's own valence-band top with no correction for the cell's charge, so they aren't transition levels. The nearest atoms needn't all be bonded.", "host_band_edges_on_r²SCAN's_structure_with_the_mean_potentials_aligned": {"r²SCAN": {"valence_band_top_eV": 0.0, "conduction_band_bottom_eV": 1.72}, "HSE06": {"valence_band_top_eV": -0.49, "conduction_band_bottom_eV": 1.74}}, "host_static_permittivity_in_r²SCAN_principal_values": [9.9, 9.9, 9.9], "r²SCAN": {"moments_and_shares": "within VASP's atomic spheres", "nearest_atoms_of_the_replaced_atom_Å": {"Si": [1.89, 1.89, 1.89, 1.89]}, "by_charge": {"0": {"nearest_atoms_Å": {"Si": [1.92, 1.92, 1.93, 1.99]}, "guest_off_its_site_Å": 0.05, "largest_move_of_a_host_atom_Å": 0.07, "percent_of_the_trapped_carrier_on_the_guest": 25}, "-1": {"no_atom_moved_in_this_functional": true, "nearest_atoms_Å": {"Si": [1.91, 1.91, 1.91, 1.91]}, "guest_off_its_site_Å": 0.0, "largest_move_of_a_host_atom_Å": 0.03, "the_cell's_moment_μB": 0, "highest_filled_orbital": {"eV": 0.25, "percent_on_the_guest": 17}, "lowest_empty_orbital": {"eV": 2.5, "percent_on_the_guest": 1}}}}, "HSE06": {"moments_and_shares": "Hirshfeld's and Voronoi's, in our DFT code", "nearest_atoms_of_the_replaced_atom_Å": {"Si": [1.89, 1.89, 1.89, 1.89]}, "by_charge": {"+1": {"nearest_atoms_Å": {"Si": [1.95, 1.96, 2.04, 2.04]}, "guest_off_its_site_Å": 0.06, "largest_move_of_a_host_atom_Å": 0.12, "the_cell's_moment_μB": 2, "moment_on_the_guest_μB": 0.47, "highest_filled_orbital": {"eV": -0.07, "percent_on_the_guest": 7}, "lowest_empty_orbital": {"eV": 0.79, "percent_on_the_guest": 26}}, "0": {"nearest_atoms_Å": {"Si": [1.93, 1.93, 1.94, 2.02]}, "guest_off_its_site_Å": 0.06, "largest_move_of_a_host_atom_Å": 0.08, "the_cell's_moment_μB": 1, "moment_on_the_guest_μB": 0.23, "highest_filled_orbital": {"eV": 0.06, "percent_on_the_guest": 10}, "lowest_empty_orbital": {"eV": 1.01, "percent_on_the_guest": 25}}, "-1": {"no_atom_moved_in_this_functional": true, "nearest_atoms_Å": {"Si": [1.91, 1.91, 1.91, 1.91]}, "guest_off_its_site_Å": 0.0, "largest_move_of_a_host_atom_Å": 0.03, "the_cell's_moment_μB": 0, "highest_filled_orbital": {"eV": 0.24, "percent_on_the_guest": 15}, "lowest_empty_orbital": {"eV": 3.03, "percent_on_the_guest": 1}}}}, "DD-RSH-CAM": {"moments_and_shares": "Hirshfeld's and Voronoi's, in our DFT code", "nearest_atoms_of_the_replaced_atom_Å": {"Si": [1.89, 1.89, 1.89, 1.89]}, "by_charge": {"+1": {"nearest_atoms_Å": {"Si": [1.96, 1.97, 2.04, 2.04]}, "guest_off_its_site_Å": 0.06, "largest_move_of_a_host_atom_Å": 0.12, "the_cell's_moment_μB": 2, "moment_on_the_guest_μB": 0.47, "highest_filled_orbital": {"eV": -0.07, "percent_on_the_guest": 7}, "lowest_empty_orbital": {"percent_on_the_guest": 26}}, "0": {"nearest_atoms_Å": {"Si": [1.93, 1.93, 1.94, 2.02]}, "guest_off_its_site_Å": 0.06, "largest_move_of_a_host_atom_Å": 0.08, "the_cell's_moment_μB": 1, "moment_on_the_guest_μB": 0.23, "highest_filled_orbital": {"eV": 0.05, "percent_on_the_guest": 10}, "lowest_empty_orbital": {"eV": 1.32, "percent_on_the_guest": 25}}, "-1": {"no_atom_moved_in_this_functional": true, "nearest_atoms_Å": {"Si": [1.91, 1.91, 1.91, 1.91]}, "guest_off_its_site_Å": 0.0, "largest_move_of_a_host_atom_Å": 0.03, "the_cell's_moment_μB": 0, "highest_filled_orbital": {"eV": 0.24, "percent_on_the_guest": 16}, "lowest_empty_orbital": {"eV": 3.26, "percent_on_the_guest": 1}}}}}, "structure": {"host": {"relaxed_in": "r²SCAN", "relaxed_by": "our DFT code", "cell": {"a": 4.357}, "sites": [["Si", "4a", 0, 0, 0], ["C", "4c", 0.25, 0.25, 0.25]], "starting_structure": "a measured one from the Crystallography Open Database"}, "defect_in_r²SCAN": {"supercell_vectors_Å": [[0.0, -4.357, 8.713], [8.713, 0.0, 4.357], [-4.357, 8.713, 0.0]], "the_16_nearest_atoms_from_the_guest_by_charge_Å": {"0": [["Si", 1.09, 1.08, -1.16], ["Si", -1.16, 1.08, 1.08], ["Si", 1.08, -1.18, 1.08], ["Si", -1.15, -1.17, -1.14], ["C", 2.16, -0.04, 2.16], ["C", -0.02, 2.16, 2.17], ["C", 2.17, 2.16, -0.03], ["C", -0.02, 2.17, -2.23], ["C", 2.18, -0.03, -2.23], ["C", -2.23, -0.03, 2.18], ["C", -2.23, 2.18, -0.02], ["C", -2.21, -0.03, -2.2], ["C", -0.03, -2.24, 2.18], ["C", 2.18, -2.24, -0.02], ["C", -0.02, -2.22, -2.2], ["C", -2.22, -2.22, -0.02]], "-1": [["Si", -1.1, 1.11, 1.1], ["Si", -1.1, -1.1, -1.1], ["Si", 1.1, 1.1, -1.1], ["Si", 1.1, -1.1, 1.1], ["C", -2.2, 0.01, 2.2], ["C", 2.2, 0.0, -2.2], ["C", 0.0, 2.2, 2.2], ["C", -2.2, -2.2, 0.0], ["C", 2.2, 2.2, -0.01], ["C", -0.01, -2.2, -2.2], ["C", 2.2, 0.0, 2.2], ["C", -2.2, 2.2, 0.0], ["C", 0.0, -2.2, 2.2], ["C", 2.2, -2.2, 0.0], ["C", 0.0, 2.2, -2.2], ["C", -2.2, 0.0, -2.2]]}}}, "notes": {"on all the methods": ["Charges from +3 to −1 were calculated, in a supercell of 72 atoms whose images lie 9.7 Å apart. There, at one mean-value k-point, away from Γ, VASP relaxed 32 defect structures with PBEsol, and then, with r²SCAN, the best at each charge that the defect held. A relaxation stops, often at its first step in the second functional, once it is predicted to gain under 4 meV more in the first or 8 meV in the second (16 after its first step), and that gain is counted. One that runs out of steps may have up to 50 meV left. The size correction (after Kumagai and Oba) uses a static permittivity of 9.9. Of the structures in PBEsol, 16 began from random distortions, at charges of +2, +1, 0 and −1. Where PBEsol left other forms near the best there, the lowest few were relaxed in r²SCAN too. That stage found no clearly lower state that is counted.", "Only the nearest neighbours are listed, so longer bonds may be left out.", "Every value leaves out spin–orbit coupling, which in r²SCAN hardly changes the host's gap.", "The host was relaxed with its symmetry kept. On a coarser k-mesh that both codes took, VASP's gap with the supercell's PAW files differs from our DFT code's in HSE06 by +0.004 eV (+0.2%), and in DD-RSH-CAM by +0.025 eV (+1.0%).", "DD-RSH-CAM's share of exact exchange comes from the electronic permittivity in r²SCAN, and wasn't made self-consistent. Fitted to the screening in the random-phase approximation on r²SCAN's bands, its inverse range is 1.45 Å⁻¹.", "The search can still miss a lower structure. In 91 settled defects of a random sample, twelve further random starting structures at each charge that they held lowered the least energy at some Fermi level by over 0.1 eV in 11, in r²SCAN's first supercell. The median of those falls was 0.4 eV (17% of the gap), and the largest 1.9 eV. Counting unstable charges too, 27 of 424 states fell by over 0.1 eV. This record's values include no such further random structures.", "To scale any error here, 0.1 eV is 4.5% of this crystal's gap in HSE06. The tests and other runs of ours that the methods' notes cite mostly used earlier builds of the programs."], "on r²SCAN": ["Aligned by the mean electrostatic potential, HSE06's valence-band top lies 0.49 eV below r²SCAN's, and its conduction-band bottom 0.01 eV above r²SCAN's, whose gap is 1.72 eV with the supercell's settings. Unless it is said below, a deep level stays put while those edges move, so its depth changes by that edge's shift.", "With r²SCAN, VASP also relaxed the states that are stable or nearly so in a larger supercell, of 144 atoms whose images lie 12.7 Å apart, and corrected them likewise. That changed their energies by +0.03 eV at 0 with the hole trapped and −0.01 eV at −1. The results include those changes, while the structures and the relaxation that follows a capture are the first cell's. Any other charge takes the change of the nearest one that was repeated without a trapped carrier. Counting from the valence-band top, the first cell alone gave (0/−1) at 0.84 eV.", "At the level (0/−1) the hole is localised on and around one B (one with 4 Si neighbours), though it is at the point of spreading. Its energy is taken from the orbital that it empties, in the distorted cell with that orbital filled, since r²SCAN would spread it out, and moves with the valence-band top from r²SCAN to HSE06. It isn't known whether the defect can turn positive, since no starting structure put a second hole into the first one's distortion.", "At a charge of −1, it has 4 Si at 1.91 Å, where C had 4 Si at 1.89 Å. At a charge of 0 the defect has the localised hole. 25% of its orbital is on one B, with 13% on one Si nearby. The B's 4 bonds to Si, of 1.91 Å, lengthen by between 0.01 and 0.08 Å.", "The following capture's numbers are only for information, and aren't settled, since the carrier is loosely trapped, and in an earlier test in GaN such a one's emission came out 0.8 eV too low, or 23% of its gap. At a charge of 0 the defect can capture an electron from the conduction-band bottom, which frees 1.44 eV. The atoms then move, by 0.5 amu^½ Å in mass-weighted distance, and give 0.30 eV to phonons, so the emission peaks at 1.14 eV. Of that relaxation, 0.11 eV is the correction for the cell's size, mostly for the ions' polarisation beyond it. The motion and its forces are only those within the cell. By the forces that set off that motion, the phonons' mean energy is 89 meV, and so the Huang–Rhys factor is 3.3. That makes the band 0.38 eV wide at half its height in the cold, and 0.40 eV at 300 K. The two states' parabolas cross 1.1 eV up, which is the classical barrier to capture without light. Any error in HSE06's gap passes into these energies.", "These further numbers aren't settled. A state at a charge of +1 isn't counted, since this method can't put a further, loosely held hole on the same footing as the trapped first one. If it is counted, then by r²SCAN's own states, at +3, +2, +1, 0 and −1, without the trapped one, (+1/0) lies 0.43 eV above the valence-band top. A carrier in a wide orbital is counted from its band edge there, and moves with it from r²SCAN to HSE06. The energy of so spread a hole depends on the cell. At its one k-point, the perfect crystal's highest filled level lies 0.10 eV below the valence-band top.", "In GaN, two holes that spread as far over their neighbours as this one still came out about 0.2 eV too deep, or 6% of its gap, in the larger supercell.", "The chemical potentials rest on energies at 0 K in r²SCAN, by our DFT code, of the elements, the host and any competing phases, each relaxed within its symmetry and searched for lower magnetic states in small cells. Those phases were picked from lists of known and predicted crystals by earlier calculations and learned potentials' estimates, so one may have been missed. Unmeasured cells that seem to be only the host with a little of the guest weren't counted."], "on HSE06": ["Our DFT code then relaxed the perfect cell and seven of the defect's structures in HSE06, on the same lattice. The perfect cell's atoms hardly moved. The valence-band top is the perfect cell's highest level, moved by HSE06's step from its k-point to the true top, and the gap of 2.2 eV is HSE06's by our DFT code.", "At each structure's end our DFT code searched for a lower electronic state, with the net spin free. The atoms were held in that search, so it can miss a state that is lower only once they have moved. For the states that count it found none more than 0.03 eV lower.", "With r²SCAN, VASP also relaxed the states that are stable or nearly so in a larger supercell, of 144 atoms whose images lie 12.7 Å apart, and corrected them likewise. That changed their energies by +0.03 eV at 0 and −0.01 eV at −1. HSE06 wasn't run in that cell, and its energies at those charges are given the same changes. Any other charge takes the change of the nearest one that was repeated without a trapped carrier. Where its own hole is spread and not trapped, that state takes the change of the one without it.", "As the Fermi level rises through the gap, the defect's charge goes from +1 to 0, then −1. (+1/0) lies 0.19 eV above the valence-band top and 2.03 eV below the conduction-band bottom. (0/−1) lies 0.68 eV above the valence-band top and 1.54 eV below the conduction-band bottom.", "Counting from the valence-band top, the study from r²SCAN's energies, in the same gap, has (0/−1) at 0.79 eV. That study's energy at a charge of 0 isn't plain r²SCAN's, whose self-interaction tends to spread a carrier. The trapped hole's energy is taken from its orbital, as calculated in the same structure without that carrier.", "At a charge of −1, it has 4 Si at 1.91 Å, where C had 4 Si at 1.89 Å. At a charge of 0, with one unpaired electron and 37% of the atoms' spin on one B and one Si, it has 4 Si at 1.93 to 2.02 Å, where C had 4 Si at 1.89 Å. At a charge of +1, with two unpaired electrons, it has 4 Si at 1.95 to 2.04 Å, where C had 4 Si at 1.89 Å.", "The defect's own relaxation in HSE06 gained 0.05 eV at +2, 0.04 eV at +1, 0.01 eV at 0 and 0.00 eV at −1. With self-interaction taken out, the study in r²SCAN traps a hole 0.79 eV from the valence-band top, at a charge of 0. Methods can differ by half an eV or more on such a carrier, even on one structure.", "At a charge of 0 the defect can capture an electron from the conduction-band bottom, which frees 1.54 eV. The atoms then move, by 0.7 amu^½ Å in mass-weighted distance, and give 0.39 eV to phonons, so the emission peaks at 1.15 eV. Of that relaxation, 0.11 eV is the correction for the cell's size, mostly for the ions' polarisation beyond it. The motion and its forces are only those within the cell. By the forces that set off that motion, the phonons' mean energy is 88 meV, and so the Huang–Rhys factor is 4.4. That makes the band 0.44 eV wide at half its height in the cold, and 0.45 eV at 300 K. The two states' parabolas cross 0.85 eV up, which is the classical barrier to capture without light. Any error in HSE06's gap passes into these energies. Stiff modes rule the phonons' mean energy, so the Huang–Rhys factor is a lower bound. This hybrid's light, as it's calculated here, wasn't checked against measurement.", "These further numbers aren't settled. A state at a charge of +3 isn't counted, since a carrier is held only weakly or loosely, and a distortion that wasn't calculated might trap it. If it is counted, then by HSE06's own states, at +3, +2, +1, 0 and −1, the uncounted state at a charge of +3 misses being stable by 1.15 eV.", "No starting structure put a second hole into the first one's distortion, so a state with two may lie lower than any here, which would deepen its level or add one."], "on DD-RSH-CAM": ["Our DFT code then relaxed the perfect cell and seven of the defect's structures in DD-RSH-CAM, on the same lattice. The perfect cell's atoms hardly moved. The valence-band top is the perfect cell's highest level, moved by DD-RSH-CAM's step from its k-point to the true top, and the gap of 2.4 eV is DD-RSH-CAM's by our DFT code. DD-RSH-CAM's share of exact exchange falls from 100% at short range to 15% at long range, which is the inverse of the crystal's electronic permittivity, and is half way between at 0.3 Å.", "At each structure's end our DFT code searched for a lower electronic state, with the net spin free. The atoms were held in that search, so it can miss a state that is lower only once they have moved. For the states that count it found none more than 0.03 eV lower.", "With r²SCAN, VASP also relaxed the states that are stable or nearly so in a larger supercell, of 144 atoms whose images lie 12.7 Å apart, and corrected them likewise. That changed their energies by +0.03 eV at 0 and −0.01 eV at −1. DD-RSH-CAM wasn't run in that cell, and its energies at those charges are given the same changes. Any other charge takes the change of the nearest one that was repeated without a trapped carrier. Where its own hole is spread and not trapped, that state takes the change of the one without it.", "As the Fermi level rises through the gap, the defect's charge goes from +1 to 0, then −1. (+1/0) lies 0.36 eV above the valence-band top and 2.08 eV below the conduction-band bottom. (0/−1) lies 0.85 eV above the valence-band top and 1.60 eV below the conduction-band bottom.", "Counting from the valence-band top, the study from r²SCAN's energies, in HSE06's gap of 2.2 eV, has (0/−1) at 0.79 eV. That puts (0/−1) 1.44 eV below HSE06's conduction-band bottom. That study's energy at a charge of 0 isn't plain r²SCAN's, whose self-interaction tends to spread a carrier. The trapped hole's energy is taken from its orbital, as calculated in the same structure without that carrier.", "At a charge of −1, it has 4 Si at 1.91 Å, where C had 4 Si at 1.89 Å. At a charge of 0, with one unpaired electron and 37% of the atoms' spin on one B and one Si, it has 4 Si at 1.93 to 2.02 Å, where C had 4 Si at 1.89 Å. At a charge of +1, with two unpaired electrons, it has 4 Si at 1.96 to 2.04 Å, where C had 4 Si at 1.89 Å.", "The defect's own relaxation in DD-RSH-CAM gained 0.05 eV at +2, 0.05 eV at +1, 0.01 eV at 0 and 0.00 eV at −1. With self-interaction taken out, the study in r²SCAN traps a hole 0.79 eV from the valence-band top, at a charge of 0. Methods can differ by half an eV or more on such a carrier, even on one structure.", "At a charge of 0 the defect can capture an electron from the conduction-band bottom, which frees 1.60 eV. The atoms then move, by 0.7 amu^½ Å in mass-weighted distance, and give 0.39 eV to phonons, so the emission peaks at 1.21 eV. Of that relaxation, 0.11 eV is the correction for the cell's size, mostly for the ions' polarisation beyond it. The motion and its forces are only those within the cell. By the forces that set off that motion, the phonons' mean energy is 88 meV, and so the Huang–Rhys factor is 4.4. That makes the band 0.44 eV wide at half its height in the cold, and 0.45 eV at 300 K. The two states' parabolas cross 0.94 eV up, which is the classical barrier to capture without light. Any error in DD-RSH-CAM's gap passes into these energies. Stiff modes rule the phonons' mean energy, so the Huang–Rhys factor is a lower bound. This hybrid's light, as it's calculated here, wasn't checked against measurement.", "These further numbers aren't settled. A state at a charge of +3 isn't counted, since a carrier is held only weakly or loosely, and a distortion that wasn't calculated might trap it. If it is counted, then by DD-RSH-CAM's own states, at +3, +2, +1, 0 and −1, the uncounted state at a charge of +3 misses being stable by 0.84 eV.", "No starting structure put a second hole into the first one's distortion, so a state with two may lie lower than any here, which would deepen its level or add one."]}, "run_times": ["HSE06 single point, with a search for lower states, in our DFT code (72 atoms): 85 s on 8 vCPUs (AMD EPYC).", "HSE06 relaxation, with a search for lower states, in our DFT code, 8 runs (72 atoms): 13 to 30 s each on one H200.", "HSE06 band edges of the host in our DFT code (2 atoms): 5 s on 16 vCPUs (AMD EPYC).", "DD-RSH-CAM single point, with a search for lower states, in our DFT code (72 atoms): 107 s on 8 vCPUs (AMD EPYC).", "DD-RSH-CAM relaxation, with a search for lower states, in our DFT code, 8 runs (72 atoms): 13 to 46 s each on one H200.", "DD-RSH-CAM band edges of the host in our DFT code (2 atoms): 7 s on 16 vCPUs (AMD EPYC).", "HSE06 single point, with a search for lower states, in our DFT code (72 atoms): 12 s on one H200.", "DD-RSH-CAM single point, with a search for lower states, in our DFT code (72 atoms): 10 s on one H200.", "HSE06 single point of a reference in our DFT code, 2 runs (4 to 12 atoms): 14 to 16 s each on 8 vCPUs (AMD EPYC).", "r²SCAN single point, with a search for lower states, in our DFT code, 3 runs (72 atoms): 32 to 45 s each on 8 vCPUs (AMD EPYC, Intel Xeon).", "r²SCAN single point of a reference in our DFT code, 2 runs (4 to 12 atoms): 3 to 4 s each on 8 vCPUs (AMD EPYC)."]}